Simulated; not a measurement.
{"formula": "Co3Rh3Pt2", "space_group": "Pmmm", "property": "orbital make-up of the electronic states", "method": {"name": "r²SCAN, with Löwdin's projections of the states", "program": "our DFT code", "known_error": "In our tests on 61 crystals, our DFT code and VASP agreed within 0.05 eV on a centre and 1 point on a share nine times in ten, but another choice of orbitals often changes a share by 10 to 60% of itself, and typically moves a centre by 0.1 eV, or by 0.3 for an early metal's d and 0.7 for a metal's p."}, "notes": ["Our DFT code projects the states on free atoms' orbitals, made orthogonal by Löwdin's method, and our own script averages over energy, so counts and shares are approximate.", "A shell's centre is the mean energy of the middle 80% of its filled states, over all its element's atoms, and its marks are the means around their 10% and 90% points. Its count includes its share of the bonds, so a formally empty shell has one too.", "Energies are from the Fermi level, and states are counted down to −12 eV. A shell may have gaps between its marks, so its centre is a mean and needn't be a level. Weight in a distant band can pull a mark far out, and the centre too.", "Densities of states are of both spins, and are converged to about 5%, except beside narrow peaks and in dips. Those at the Fermi level are averaged over about 0.1 eV, so beside a steep edge they take in its tail.", "The rest of the states lies in shells that aren't named, such as most elements' outer s, or in no orbital, as between the atoms. Most metals' empty p shells aren't projected on, so their neighbours' counts and shares take in part of that weight.", "These states are calculated without spin–orbit coupling, which would split Pt 5d.", "The remaining notes are on the crystal's structure and ground state.", "r²SCAN puts the magnetic metals Cr, Fe and Co too low in energy beside many of their compounds, so one that has been made can seem unstable, most of all where that element is among its competing phases.", "The magnetic orders were compared without spin–orbit coupling, which is strong on Rh, and can change which is lowest.", "r²SCAN can give a metal moments that are too large, or that the real one lacks, and can choose the wrong order."], "structure": {"cell": {"a": 3.755, "b": 3.797, "c": 7.504}, "sites": [["Co", "1a", 0, 0, 0], ["Co", "2r", 0, 0.5, 0.2443], ["Rh", "1c", 0, 0, 0.5], ["Rh", "1f", 0.5, 0.5, 0], ["Rh", "1h", 0.5, 0.5, 0.5], ["Pt", "2s", 0.5, 0, 0.2454]], "relaxed_in": "r²SCAN", "starting_structure": "a calculated one from the Alexandria database"}, "values": {"filled_shells": {"Co 3d": {"electrons_per_atom": 7.6, "centre_eV": -2.84, "lower_mark_eV": -5.1, "upper_mark_eV": -0.7}, "Rh 4d": {"electrons_per_atom": 8.3, "centre_eV": -2.9, "lower_mark_eV": -5.6, "upper_mark_eV": -0.7}, "Pt 5d": {"electrons_per_atom": 9.0, "centre_eV": -3.76, "lower_mark_eV": -5.8, "upper_mark_eV": -1.0}}, "states_at_the_fermi_level_per_eV_per_atom": 0.9, "mean_states_per_eV_per_atom_in_ranges_from_the_fermi_level": {"−1.5 to 0 eV": 1.33, "−0.3 to 0 eV": 0.99, "0 to 0.3 eV": 0.88, "0 to 1.5 eV": 0.98}, "shares_at_the_fermi_level_percent": {"Rh 4d": 40, "Co 3d": 35, "Pt 5d": 15, "the rest": 11}, "states_at_the_fermi_level_per_eV_per_atom_of_its_element": {"Co 3d": 0.83, "Rh 4d": 0.95, "Pt 5d": 0.54}}, "ground_state": {"method": "r²SCAN", "program": "our DFT code", "energy_above_hull_meV_per_atom": 29, "magnetic_order": "ferromagnetic"}, "notes_on_the_results": {"notes": ["Within 1.5 eV of the Fermi level the density of states, per eV and atom and averaged over about 0.1 eV, is highest (1.67) at −1.20 eV. Within 1.5 eV of the Fermi level it is lowest (0.60) at the upper end of that range."]}, "run_times": {"this_property": ["Our DFT code, r²SCAN single point with density of states (8 atoms, 450 k-points, 2,754-point k-mesh for the density of states, spin-polarised): 3.1 min on 16 vCPUs (Intel Xeon)."]}}